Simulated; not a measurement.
{"formula": "WMnPt4", "space_group": "P4/mmm", "property": "electric field gradients and quadrupole couplings", "method": {"name": "r²SCAN", "program": "dft", "known_error": "These runs use the DFT code's usual PAW data, as the ground state did."}, "notes": ["The gradients are for atoms at rest. Vzz is the tensor's principal value of largest size. A coupling is the size of eQVzz/h, for the isotope's tabulated quadrupole moment Q (Stone, IAEA, INDC(NDS)-0833, 2021). A site's number counts its element's sites in the structure's order.", "Spin–orbit coupling is left out, which can move the gradients at and beside W and Pt. In our tests it moved some heavy elements' by next to nothing, and Bi's in Bi₂Se₃ by over half.", "The gradients are those of the magnetic state, whose order, uneven filling of the orbitals or slight distortion can give a site a gradient or an asymmetry that the structure's symmetry forbids. Where it makes a site's atoms differ, the largest is given. An NQR line leaves out the hyperfine field of that order, which would split it.", "The remaining notes are on the crystal's structure and ground state.", "r²SCAN can give a metal moments that are too large, or that the real one lacks, and can choose the wrong order."], "caution": "Some of these results are doubtful; see the notes after them.", "values": {"sites": {"W": {"Vzz_1e21_V_per_m2": 5.16, "asymmetry": 0.0}, "Mn": {"Vzz_1e21_V_per_m2": -2.77, "asymmetry": 0.0, "isotope": "55Mn", "quadrupole_coupling_size_MHz": 22.1, "highest_NQR_line_MHz": 6.62}, "Pt1": {"Vzz_1e21_V_per_m2": 11.7, "asymmetry": 0.0, "Vzz_axis": "along c"}, "Pt2": {"Vzz_1e21_V_per_m2": -2.99, "asymmetry": 0.0, "Vzz_axis": "along c"}}}, "structure": {"cell": {"a": 2.776, "c": 11.736}, "sites": [["W", "1a", 0, 0, 0], ["Mn", "1d", 0.5, 0.5, 0.5], ["Pt", "2g", 0, 0, 0.3429], ["Pt", "2h", 0.5, 0.5, 0.1623]], "relaxed_in": "r²SCAN", "starting_structure": "a calculated one from the Alexandria database"}, "ground_state": {"method": "r²SCAN", "program": "dft", "energy_above_hull_meV_per_atom": 43, "magnetic_order": "antiferromagnetic"}, "notes_on_the_results": {"notes": ["At Pt2, a coarser mesh of k-points changes the gradient by 19%.", "By Löwdin's projections in the DFT code, Pt1's d orbitals hold 9.08 electrons, and dxy + dx²−y² − (dxz + dyz)/2 − dz² is −0.06, with z along the axis of Vzz; Pt2's d orbitals hold 8.89 electrons, and dxy + dx²−y² − (dxz + dyz)/2 − dz² is +0.01, with z along the axis of Vzz. These counts move charge from anions to cations, so they compare only between sites with like neighbours, and to about 0.03 electron. A positive imbalance makes Vzz more positive, but uneven p orbitals, which aren't counted, often outweigh it.", "The gradient at Pt1 and Pt2 is what is left of large parts that cancel.", "At W and Mn, a coarser mesh of k-points may change the gradient by up to a quarter, or by 0.04 × 10²¹ V/m² where it is small.", "We haven't compared a gradient at W, Pt1 and Pt2 with measurement, so the known error doesn't cover it."]}, "run_times": {"this_property": ["r²SCAN single point with electric field gradients (12 atoms, 1,014 k-points, spin-polarised): 78 s on 16 vCPUs (Intel Xeon).", "r²SCAN single point with electric field gradients on a coarser k-mesh as a check (12 atoms, 486 k-points, spin-polarised): 81 s on 4 vCPUs (Intel Xeon).", "r²SCAN single point (12 atoms, 648 k-points, spin-polarised): 55 s on 16 vCPUs (Intel Xeon).", "Together these used 41 vCPU-minutes."]}}